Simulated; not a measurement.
{"formula": "SiTe2", "space_group": "P-3m1", "property": "orbital make-up of the electronic states", "method": {"name": "r²SCAN+rVV10, with Löwdin's projections of the states", "program": "our DFT code", "known_error": "In our tests on 61 crystals, our DFT code and VASP agreed within 0.05 eV on a centre and 1 point on a share nine times in ten, but another choice of orbitals often changes a share by 10 to 60% of itself, and typically moves a centre by 0.1 eV, or by 0.3 for an early metal's d and 0.7 for a metal's p."}, "notes": ["Our DFT code projects the states on free atoms' orbitals, made orthogonal by Löwdin's method, and our own script averages over energy, so counts and shares are approximate.", "A shell's centre is the mean energy of the middle 80% of its filled states, over all its element's atoms, and its marks are the means around their 10% and 90% points. Its count includes its share of the bonds, so a formally empty shell has one too.", "Energies are from the Fermi level, and states are counted down to −17 eV. A shell may have gaps between its marks, so its centre is a mean and needn't be a level. Weight in a distant band can pull a mark far out, and the centre too.", "Densities of states are of both spins, and are converged to about 5%, except beside narrow peaks and in dips. Those at the Fermi level are averaged over about 0.1 eV, so beside a steep edge they take in its tail.", "The rest of the states lies in shells that aren't named, such as most elements' outer s, or in no orbital, as between the atoms.", "These states are calculated without spin–orbit coupling, which would split Te 5p.", "The remaining notes are on the crystal's structure and ground state.", "A real form can lie above another if it is made at high pressure or temperature. DFT can also misrank two forms, as r²SCAN puts rutile above anatase, and hcp Co above bcc."], "values": {"filled_shells": {"Si 3p": {"electrons_per_atom": 2.6, "centre_eV": null, "lower_mark_eV": null, "upper_mark_eV": -1.8}, "Te 5s": {"electrons_per_atom": 1.8, "centre_eV": -10.91, "lower_mark_eV": -13.0, "upper_mark_eV": -5.5}, "Te 5p": {"electrons_per_atom": 4.1, "centre_eV": -2.65, "lower_mark_eV": -6.4, "upper_mark_eV": -0.6}}, "states_at_the_fermi_level_per_eV_per_atom": 0.49, "mean_states_per_eV_per_atom_in_ranges_from_the_fermi_level": {"−1.5 to 0 eV": 0.7, "−0.3 to 0 eV": 0.48, "0 to 0.3 eV": 0.32, "0 to 1.5 eV": 0.33}, "shares_at_the_fermi_level_percent": {"Te 5p": 84, "Si 3p": 3, "Te 5s": 1, "the rest": 12}, "states_at_the_fermi_level_per_eV_per_atom_of_its_element": {"Si 3p": 0.043, "Te 5s": 0.005, "Te 5p": 0.62}}, "structure": {"cell": {"a": 3.788, "c": 6.74}, "sites": [["Si", "1a", 0, 0, 0], ["Te", "2d", "1/3", "2/3", 0.2386]], "relaxed_in": "r²SCAN+rVV10", "starting_structure": "a calculated one from the Materials Project"}, "ground_state": {"method": "r²SCAN+rVV10", "program": "our DFT code", "energy_above_hull_meV_per_atom": 122, "magnetic_order": "none"}, "notes_on_the_results": {"notes": ["Part of Si 3p lies far down, among the s bands, which pull its lower mark down to −11.8 eV, and can pull its centre too, which comes out at −4.98 eV, so neither is given as a value.", "Within 1.5 eV of the Fermi level the density of states, per eV and atom and averaged over about 0.1 eV, is highest (1.00) at −0.95 eV. It stays above half of that from −2.12 to −0.38 eV. Within 1.5 eV of the Fermi level it is lowest (0.22) at +0.30 eV.", "The remaining notes are on the crystal's structure and ground state.", "The crystal lies 122 meV per atom above another structure of this formula, one built by analogy with a form of SiS₂, in space group P2_1/c, whose strongest bonds, judged by their lengths, form a three-dimensional network."]}, "run_times": {"this_property": ["Our DFT code, r²SCAN+rVV10 single point with density of states (3 atoms, 726 k-points, 4,000-point k-mesh for the density of states): 21 s on 4 vCPUs (Intel Xeon)."]}}